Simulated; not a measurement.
{"formula": "Li5Nb6O18", "space_group": "P1", "property": "effective masses", "method": {"name": "r²SCAN without spin–orbit coupling or phonons, as the bare bands' conductivity masses, averaged over each edge's carriers at 300 K", "program": "The DFT code and BoltzTraP2 26.3.1", "known_error": "We have no test on magnets or on bands as narrow as its electrons' and holes', whose masses depend strongly on the functional, and whose real carriers often hop as small polarons."}, "notes": ["A carrier's mass is the harmonic mean over directions.", "The distance to the next band is the least at one k-point, among the states within 0.1 eV of the edge.", "A density-of-states mass is that of one band with both spins which would hold as many carriers.", "The moments are held in their order, which a real crystal may have lost at 300 K. Another order, even of nearly the same energy, can halve or double a heavy mass.", "Values are capped at 50 mₑ. A heavier mass is only rough, and the interpolation's noise can make it far too light.", "The calculated cell is nearly 6 copies of a smaller one. That folds the bands, so the next band can be the same one, brought from another wavevector.", "The remaining notes are on the crystal's structure and ground state.", "Where the moments lie on non-metals, the gap in r²SCAN can be far narrower than a hybrid functional's.", "r²SCAN can choose the wrong magnetic order, or give one to a crystal that really has none."], "caution": "Some of these results are doubtful; see the notes after them.", "values": {"electron_mass_mₑ": 29, "electron_masses_by_direction_mₑ": {"at 4° from a": 17, "at 16° from c": 34, "at 14° from the normal to the ac plane": "over 50"}, "electron_density_of_states_mass_mₑ": 8.5, "effective_density_of_conduction_states_at_300_K_per_cm3": 6.2e+20, "distance_to_the_next_conduction_band_of_its_spin_eV": 0.03, "distance_to_the_conduction_bottom_of_the_other_spin_eV": 2.59, "hole_mass_mₑ": 22, "hole_masses_by_direction_mₑ": {"at 22° from [1−10]": 15, "at 19° from the normal to the bc plane": 26, "at 12° from c": 33}, "hole_density_of_states_mass_mₑ": 11, "effective_density_of_valence_states_at_300_K_per_cm3": 9.5e+20, "distance_to_the_next_valence_band_of_its_spin_eV": 0.04, "distance_to_the_valence_top_of_the_other_spin_eV": 0.01}, "structure": {"cell": {"a": 7.54, "b": 8.903, "c": 11.066, "alpha": 105.77, "beta": 95.29, "gamma": 113.27}, "sites": [["Li", "1a", 0, 0, 0], ["Li", "1a", -0.0083, 0.9805, 0.5012], ["Li", "1a", 0.165, 0.3285, 0.8285], ["Li", "1a", 0.3346, 0.6608, 0.6684], ["Li", "1a", 0.3255, 0.6504, 0.1701], ["Li", "1a", 0.4936, 0.9862, 0.5029], ["Li", "1a", 0.5011, 0.9951, 0.0052], ["Li", "1a", 0.6607, 0.3214, 0.3256], ["Li", "1a", 0.8295, 0.6548, 0.6589], ["Li", "1a", 0.8264, 0.6566, 0.1745], ["Nb", "1a", 0.1073, 0.6465, 0.3871], ["Nb", "1a", 0.1172, 0.6694, 0.8808], ["Nb", "1a", 0.2725, 0.9775, 0.2134], ["Nb", "1a", 0.2851, 0.0013, 0.7208], ["Nb", "1a", 0.4215, 0.3141, 0.528], ["Nb", "1a", 0.4375, 0.3218, 0.0513], ["Nb", "1a", 0.6152, 0.6614, 0.8925], ["Nb", "1a", 0.6078, 0.6534, 0.3817], ["Nb", "1a", 0.7789, 0.9886, 0.7149], ["Nb", "1a", 0.7795, -0.0082, 0.226], ["Nb", "1a", 0.9311, 0.3354, 0.0312], ["Nb", "1a", 0.9383, 0.3232, 0.553], ["O", "1a", 0.005, 0.9058, 0.6738], ["O", "1a", -0.0008, 0.9056, 0.179], ["O", "1a", 0.0049, 0.5292, 0.1779], ["O", "1a", 0.0122, 0.5407, 0.6838], ["O", "1a", 0.2506, 0.4137, 0.5589], ["O", "1a", 0.2454, 0.4043, 0.0537], ["O", "1a", 0.2527, 0.7811, 0.5543], ["O", "1a", 0.2642, 0.7878, 0.0569], ["O", "1a", 0.2937, 0.8602, 0.3245], ["O", "1a", 0.2953, 0.1088, 0.0737], ["O", "1a", 0.2996, 0.1166, 0.5773], ["O", "1a", 0.3019, 0.8648, 0.8262], ["O", "1a", 0.3331, 0.2047, 0.8491], ["O", "1a", 0.3404, 0.5788, 0.8463], ["O", "1a", 0.3368, 0.5845, 0.3411], ["O", "1a", 0.3493, 0.2004, 0.3455], ["O", "1a", 0.5741, 0.0544, 0.7081], ["O", "1a", 0.5866, 0.0747, 0.2206], ["O", "1a", 0.5922, 0.4524, 0.2211], ["O", "1a", 0.6005, 0.4795, 0.7142], ["O", "1a", 0.6263, 0.5233, 0.4875], ["O", "1a", 0.6311, 0.5334, 0.9962], ["O", "1a", 0.6349, 0.771, 0.7397], ["O", "1a", 0.6278, 0.7747, 0.2382], ["O", "1a", 0.6594, 0.2348, 0.0099], ["O", "1a", 0.6651, 0.2415, 0.5184], ["O", "1a", 0.683, 0.8809, 0.0169], ["O", "1a", 0.6826, 0.8685, 0.5123], ["O", "1a", 0.9167, 0.7358, 0.38], ["O", "1a", 0.9242, 0.7488, 0.8915], ["O", "1a", 0.9231, 0.1165, 0.3948], ["O", "1a", 0.9237, 0.1208, 0.8855], ["O", "1a", 0.9444, 0.1736, 0.1359], ["O", "1a", 0.9493, 0.4394, 0.4108], ["O", "1a", 0.9632, 0.1934, 0.6586], ["O", "1a", 0.9752, 0.4499, 0.905]], "relaxed_in": "r²SCAN", "starting_structure": "a calculated one from the Materials Project"}, "ground_state": {"method": "r²SCAN", "program": "dft", "energy_above_hull_meV_per_atom": 54, "magnetic_order": "ferromagnetic", "kind_of_order_is_decided_in_this_method": false}, "notes_on_the_results": {"notes": ["Electrons: 17.3 mₑ at 4° from a, 33.6 at 16° from c and 69 at 14° from the normal to the ac plane, with a harmonic mean of 29.4. Their density-of-states mass, that of one band with both spins which would hold as many carriers as all their valleys do, is 8.45 mₑ. At the edge's own wavevector, the next band of its spin lies 0.07 eV higher. Among the states within 0.1 eV of the edge, that vertical distance falls to about 0.03 eV. The other spin's edge lies about 2.59 eV higher.", "The gap of these bands, 1.09 eV, is well under HSE06's, 2.31, so their edges may be other states than the real ones, or have other shapes.", "The remaining notes are on the crystal's structure and ground state.", "The magnetic order is undecided, since the lowest states are too close to rank with confidence."]}, "run_times": {"this_property": ["r²SCAN single point with band energies, 7 runs (58 atoms, 72 k-points, spin-polarised): from 2.1 min (bands at 2 k-points) to 6.7 min (bands at 160 k-points) on 16 vCPUs (AMD EPYC), summing to 37 min.", "BoltzTraP2, band interpolation and Boltzmann transport (58 atoms, 37 bands, 183 irreducible k-points): 8 s on 4 vCPUs (Intel Xeon).", "Together these used 9.8 vCPU-hours."]}}